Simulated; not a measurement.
{"material": "amorphous SiO₂/largely crystalline HfO₂ with an oxide layer of Nd, at 3.6×10¹⁴ cations/cm²", "family": "thinner and thicker dipole layers between amorphous silica and largely crystalline hafnia", "design": {"dopant": "Nd", "codopant": null, "share": 50, "cations": 4}, "added_cations_1e14_per_cm2": {"Nd": 3.63}, "method": "Learned potentials made this structure. NEP89 quenched the two films, and PET-MAD relaxed them, and then, with every mass set to 25 u, melted the middle of the stack at 5000 K, held it at 3200 K for 4.5 ps, cooled it to 1400 K in 9 ps and then to 100 K, and relaxed it. r²SCAN in our DFT code at 500 eV (PAW, Γ point, dipole correction) then relaxed it for up to 12 steps, towards 0.12 eV/Å. Atoms tagged 0 stayed where the potentials put them, and those tagged 2 moved as one body. The undoped stacks' and crystalline oxides' values were calculated beforehand in our DFT code, with the same PAW files. A threshold shift is the vacuum step of a blank, which is the same stack with a layer of HfO₂, less this stack's. The learned potential is poor for open 4f shells, so it melted La in place of Nd, and only the DFT relaxation tells the two apart. There Nd is trivalent, with its 4f electrons held in the core, so their levels are left out of the gap. The blank's layer has as many cations as this one. What HSE06 adds to the blank is taken from a blank with eight. No cell was tested for whether bonds still join the silica to the hafnia.", "check_against_measurements": "At this dose the method failed its check. With La, Al and Y, mean shifts from the blank were 0.165 V off, where predicting no shift gives 0.166, though the three came out in the measured order. From the stack with no layer, which wasn't the check's zero, they were 0.05 V off. The measured values were interpolated or scaled from other doses, and the other elements and quantities are unchecked at this one. No measured shift was compared for Nd.", "limits": "There is no silicon channel, gate metal or fixed charge, and the layer was put at the interface by hand. The potentials have no explicit long-range electrostatics. PET-MAD's energies favour large dipoles more than r²SCAN's do, so it probably exaggerates differences between layers. The slab's free faces can set its gap. The melt's height is fixed by an assumed volume for each oxide, which the added thickness mostly repeats.", "note": "This is one small glass. Its step scatters from glass to glass by 0.6 to 1.2 V, depending on the layer, so only the mean of many is a prediction. A state's shares are as our DFT code divides it among the atoms, and another division would give other shares.", "caution": "Some of these results are doubtful; see the notes after them.", "zero_of_the_shifts": "The blank only adds HfO₂ to HfO₂, which should shift nothing, yet its vacuum step lies 0.21 ± 0.05 V from that of the stack with no layer, for an unknown cause. So the zero of these shifts is unsure by about that much, and those from the blank were mostly more negative than the measured ones.", "threshold_shift_of_all_cells_V": {"mean": -0.3, "standard_error": 0.073, "cells": 127, "mean_from_the_stack_with_no_layer": -0.086}, "r2SCAN": {"vacuum_step_hafnia_less_silica_eV": -1.87, "slab_gap_eV": 4.098, "highest_filled_state_shares": {"O": 0.92, "Si": 0.04, "Hf": 0.0, "Nd": 0.04}, "lowest_empty_state_shares": {"O": 0.4, "Si": 0.0, "Hf": 0.6, "Nd": 0.0}, "threshold_shift_V": 0.787, "largest_force_left_eV_per_angstrom": 0.114, "dopants": {"Nd": {"effective_coordination_number": 5.74, "oxygen_bond_angstrom": 2.382, "share_of_its_oxygens_on_Si": 0.45, "share_of_its_oxygens_on_Hf": 0.64}}, "Si_O_Si_bridges": 39, "oxygens_on_one_Si": 18, "O_O_bonds": 0}, "structure_from_the_learned_potentials": {"cell_angstrom": [10.5, 10.5, 28.0], "elements": "O O Si Si Si Si O Si O O O Si O O O O O O O O Si Si Si Si O O O O O O O Si O O O O O O Si O Si O O O Si Si Si Si O O Si Si Si O O O Si O O O O O O Si Si Si O O O O O O Hf O O O Hf O Hf O O Hf Hf O Hf O O O O Hf O Hf Hf O O O O O O O O O O O O O O O O Hf O O Hf Hf O Hf O O O O Hf Hf Hf O Hf Hf Hf Hf O O O O O O Hf O O O O Hf Hf O O Hf O Nd O O Nd Nd Nd O O O", "tags": "0100001111100111010100100100001000100110110110111110111110110001001100001121112222212221222111221122212121111112122221121212122112112221121121211111111111", "positions_angstrom": [[1.488, 1.186, 6.958], [3.762, 1.559, 9.917], [5.208, 3.607, 6.302], [2.001, 6.512, 8.523], [0.108, 1.765, 7.653], [2.524, 10.424, 6.732], [1.839, 2.051, 11.593], [8.316, 1.294, 11.289], [3.441, 7.888, 15.474], [2.494, 0.592, 14.78], [8.629, 4.438, 11.936], [10.142, 4.735, 7.953], [2.964, 9.984, 8.251], [7.077, 0.804, 12.172], [4.646, 9.667, 10.284], [7.959, 2.474, 10.278], [0.076, 7.246, 5.159], [7.386, 8.836, 13.445], [6.92, 10.474, 6.171], [4.1, 0.652, 12.439], [5.449, 0.636, 6.505], [6.545, 5.991, 6.444], [1.658, 6.601, 11.663], [3.738, 6.014, 6.167], [5.057, 3.62, 7.919], [6.728, 4.562, 10.23], [7.717, 6.801, 5.688], [5.443, 2.107, 5.825], [2.614, 6.814, 5.335], [1.752, 9.341, 5.8], [2.019, 6.932, 10.083], [5.653, 4.68, 8.982], [9.348, 0.839, 7.143], [1.266, 7.563, 7.527], [6.996, 8.643, 10.752], [9.539, 5.99, 7.132], [3.376, 6.123, 7.752], [1.113, 8.021, 12.234], [9.732, 5.038, 13.003], [9.103, 8.836, 6.274], [3.475, 1.838, 11.482], [0.339, 1.785, 9.286], [10.342, 3.314, 7.172], [9.832, 1.75, 11.868], [8.24, 4.045, 10.422], [9.23, 7.217, 6.088], [7.296, 1.44, 15.535], [4.788, 7.897, 14.653], [4.063, 3.038, 12.444], [9.186, 4.529, 9.242], [0.577, 1.34, 10.829], [4.172, 0.146, 9.13], [0.068, 9.046, 11.61], [0.408, 5.588, 12.021], [8.864, 6.122, 13.909], [9.588, 8.309, 10.51], [8.624, 9.676, 14.008], [7.96, 9.428, 8.368], [0.889, 10.261, 10.926], [8.788, 0.111, 10.338], [6.523, 4.466, 5.876], [3.907, 4.44, 5.739], [3.986, 0.092, 5.985], [8.264, 9.139, 9.934], [1.427, 7.761, 5.91], [8.323, 10.082, 6.941], [2.958, 6.104, 12.422], [4.435, 5.107, 9.944], [5.176, 6.732, 5.977], [1.083, 5.178, 8.563], [6.45, 5.825, 8.095], [5.37, 0.556, 8.124], [7.492, 1.798, 18.779], [2.529, 7.73, 18.407], [7.546, 4.175, 21.019], [8.455, 0.723, 14.571], [5.745, 9.695, 11.945], [5.878, 5.471, 19.219], [7.547, 7.956, 22.398], [0.552, 6.709, 20.816], [4.047, 4.181, 21.028], [5.797, 5.292, 21.302], [4.045, 7.959, 22.404], [9.256, 5.848, 19.004], [5.797, 0.048, 21.311], [0.547, 4.18, 21.028], [9.296, 1.41, 22.791], [7.666, 6.289, 16.687], [2.296, 1.415, 22.798], [4.046, 2.711, 22.422], [5.797, 1.412, 22.788], [0.782, 6.648, 18.662], [7.52, 7.198, 14.9], [2.564, 2.735, 18.252], [2.297, 9.107, 22.835], [2.296, 3.86, 22.841], [0.887, 5.559, 16.965], [3.948, 5.255, 17.05], [9.293, 3.855, 22.84], [0.549, 9.434, 21.018], [4.039, 1.462, 20.835], [5.91, 0.195, 19.227], [2.295, 6.665, 22.782], [7.735, 8.651, 18.187], [7.545, 1.457, 20.833], [0.288, 0.422, 16.857], [0.575, 2.897, 16.711], [0.093, 8.277, 17.707], [4.71, 8.594, 13.2], [7.366, 6.707, 18.675], [5.702, 6.524, 14.309], [4.035, 6.71, 20.818], [9.286, 9.631, 17.383], [0.548, 7.957, 22.403], [5.799, 9.103, 22.83], [2.297, 0.053, 21.316], [7.547, 9.43, 21.012], [2.18, 0.383, 19.113], [5.96, 8.616, 15.656], [4.045, 9.434, 21.018], [4.017, 6.356, 18.65], [0.546, 2.71, 22.423], [4.082, 1.494, 18.738], [9.298, 6.66, 22.77], [0.556, 1.685, 18.479], [9.297, 5.291, 21.302], [2.296, 5.297, 21.307], [5.894, 9.488, 17.525], [9.192, 2.829, 18.562], [5.8, 3.857, 22.841], [2.904, 3.225, 15.099], [4.245, 0.14, 17.237], [5.795, 6.663, 22.769], [0.548, 1.462, 20.836], [7.546, 2.708, 22.419], [2.272, 5.317, 19.236], [9.329, 0.304, 19.089], [9.295, 9.1, 22.828], [5.402, 7.813, 18.361], [3.981, 1.744, 14.263], [9.298, 0.047, 21.311], [7.79, 2.882, 15.922], [7.545, 6.704, 20.814], [2.37, 4.145, 16.81], [9.847, 9.714, 12.957], [4.91, 5.261, 12.093], [5.75, 2.635, 18.48], [8.933, 8.84, 15.403], [9.286, 4.447, 16.641], [0.544, 1.853, 14.603], [2.269, 9.363, 16.747], [5.796, 1.314, 14.978], [7.432, 0.533, 16.971], [10.224, 3.959, 14.107]]}, "structure_after_r2SCAN": {"cell_angstrom": [10.5, 10.5, 28.0], "elements": "O O Si Si Si Si O Si O O O Si O O O O O O O O Si Si Si Si O O O O O O O Si O O O O O O Si O Si O O O Si Si Si Si O O Si Si Si O O O Si O O O O O O Si Si Si O O O O O O Hf O O O Hf O Hf O O Hf Hf O Hf O O O O Hf O Hf Hf O O O O O O O O O O O O O O O O Hf O O Hf Hf O Hf O O O O Hf Hf Hf O Hf Hf Hf Hf O O O O O O Hf O O O O Hf Hf O O Hf O Nd O O Nd Nd Nd O O O", "tags": "0100001111100111010100100100001000100110110110111110111110110001001100001121112222212221222111221122212121111112122221121212122112112221121121211111111111", "positions_angstrom": [[1.488, 1.186, 6.958], [3.738, 1.552, 9.884], [5.208, 3.607, 6.302], [2.001, 6.512, 8.523], [0.108, 1.765, 7.653], [2.524, 10.424, 6.732], [1.855, 1.936, 11.638], [8.368, 1.231, 11.166], [3.549, 7.761, 15.316], [2.512, 0.381, 14.593], [8.675, 4.243, 11.839], [10.142, 4.735, 7.953], [2.964, 9.984, 8.251], [7.073, 0.815, 11.997], [4.679, 9.622, 10.215], [8.096, 2.356, 10.064], [0.076, 7.246, 5.159], [7.458, 8.838, 13.2], [6.92, 10.474, 6.171], [4.132, 0.559, 12.347], [5.449, 0.636, 6.505], [6.545, 5.991, 6.444], [1.72, 6.505, 11.626], [3.738, 6.014, 6.167], [5.057, 3.62, 7.919], [6.702, 4.386, 10.217], [7.717, 6.801, 5.688], [5.443, 2.107, 5.825], [2.614, 6.814, 5.335], [1.752, 9.341, 5.8], [2.081, 6.919, 10.074], [5.653, 4.68, 8.982], [9.348, 0.839, 7.143], [1.266, 7.563, 7.527], [7.034, 8.522, 10.648], [9.539, 5.99, 7.132], [3.376, 6.123, 7.752], [1.152, 7.916, 12.2], [9.798, 4.914, 12.832], [9.103, 8.836, 6.274], [3.492, 1.772, 11.452], [0.377, 1.778, 9.277], [10.342, 3.314, 7.172], [9.871, 1.662, 11.808], [8.241, 3.93, 10.326], [9.23, 7.217, 6.088], [7.407, 1.343, 15.289], [4.837, 7.765, 14.411], [4.119, 2.944, 12.394], [9.144, 4.569, 9.202], [0.623, 1.249, 10.784], [4.172, 0.146, 9.13], [0.172, 8.946, 11.481], [0.474, 5.449, 11.854], [8.945, 6.077, 13.616], [9.664, 8.194, 10.413], [8.713, 9.627, 13.782], [7.96, 9.428, 8.368], [0.985, 10.171, 10.793], [8.881, -0.027, 10.351], [6.523, 4.466, 5.876], [3.907, 4.44, 5.739], [3.986, 0.092, 5.985], [8.324, 9.029, 9.884], [1.427, 7.761, 5.91], [8.323, 10.082, 6.941], [2.974, 6.004, 12.449], [4.456, 5.165, 9.926], [5.176, 6.732, 5.977], [1.083, 5.178, 8.563], [6.45, 5.825, 8.095], [5.37, 0.556, 8.124], [7.613, 1.707, 18.363], [2.643, 7.598, 18.08], [7.656, 4.001, 20.592], [8.591, 0.688, 14.323], [5.821, 9.635, 11.815], [5.975, 5.315, 18.8], [7.656, 7.782, 21.971], [0.661, 6.535, 20.39], [4.156, 4.007, 20.602], [5.907, 5.117, 20.876], [4.154, 7.785, 21.977], [9.364, 5.691, 18.58], [5.906, -0.127, 20.884], [0.656, 4.006, 20.602], [9.406, 1.236, 22.364], [7.769, 6.127, 16.315], [2.405, 1.241, 22.372], [4.156, 2.537, 21.995], [5.906, 1.238, 22.362], [0.902, 6.541, 18.257], [7.595, 7.102, 14.585], [2.652, 2.58, 17.928], [2.406, 8.933, 22.408], [2.406, 3.685, 22.415], [0.958, 5.472, 16.565], [4.058, 5.1, 16.626], [9.402, 3.681, 22.413], [0.659, 9.26, 20.592], [4.148, 1.288, 20.409], [5.988, 0.066, 18.831], [2.405, 6.49, 22.355], [7.847, 8.503, 17.836], [7.655, 1.283, 20.406], [0.362, 0.314, 16.47], [0.644, 2.798, 16.436], [0.246, 8.188, 17.338], [4.734, 8.521, 13.004], [7.456, 6.57, 18.278], [5.762, 6.411, 14.0], [4.144, 6.536, 20.391], [9.393, 9.501, 17.052], [0.658, 7.783, 21.976], [5.908, 8.929, 22.403], [2.406, -0.121, 20.889], [7.656, 9.256, 20.585], [2.291, 0.19, 18.68], [6.059, 8.472, 15.348], [4.154, 9.26, 20.592], [4.133, 6.22, 18.213], [0.656, 2.536, 21.996], [4.198, 1.365, 18.335], [9.407, 6.486, 22.344], [0.654, 1.563, 18.123], [9.406, 5.117, 20.876], [2.406, 5.123, 20.88], [5.996, 9.355, 17.178], [9.323, 2.728, 18.283], [5.909, 3.683, 22.414], [2.885, 3.014, 14.868], [4.36, 0.04, 16.797], [5.904, 6.489, 22.342], [0.658, 1.288, 20.409], [7.656, 2.534, 21.992], [2.379, 5.142, 18.779], [9.429, 0.183, 18.719], [9.405, 8.926, 22.402], [5.528, 7.675, 18.017], [4.027, 1.525, 14.182], [9.408, -0.127, 20.885], [7.849, 2.737, 15.873], [7.654, 6.53, 20.388], [2.423, 4.049, 16.531], [9.98, 9.66, 12.814], [4.887, 5.099, 12.061], [5.838, 2.503, 18.114], [8.979, 8.731, 15.135], [9.394, 4.344, 16.378], [0.634, 1.736, 14.364], [2.336, 9.293, 16.484], [5.935, 1.213, 14.699], [7.54, 0.35, 16.651], [10.243, 3.88, 13.994]]}, "notes_on_the_results": {"known_limit": "Where our DFT code holds a lanthanide's 4f shell in the core, it uses pslibrary's PAW files with an added f projector. That projector was set by agreement with VASP, so a repeat in VASP isn't wholly independent. "}, "run_times": ["melt and quench of 2 cells with the learned potential PET-MAD, 64 runs (154 atoms): 2,499 to 5,071 s each on 4 vCPUs (AMD EPYC, Intel Xeon).", "r²SCAN relaxation in our DFT code, 127 runs (154 atoms): 107 to 627 s each on 16 vCPUs (AMD EPYC, Intel Xeon).", "HSE06 single point in our DFT code, 4 runs (154 atoms): 523 to 857 s each on 16 vCPUs (AMD EPYC, Intel Xeon)."]}